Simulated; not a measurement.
{"formula": "Mg8Ag6Sn", "space_group": "R-3", "property": "plasma frequency and Fermi velocity", "method": {"name": "r²SCAN", "program": "The DFT code and BoltzTraP2 26.3.1", "known_error": "In our tests on 28 metals, its plasma frequencies missed the measured ones by 13% in the median and were mostly too high, most of all in the magnets Fe and FeSn, at 1.7 and 2.6 times the measured."}, "notes": ["BoltzTraP2 interpolated the bands from 2613 irreducible k-points. The sums over the Fermi surface are at 300 K, without spin–orbit coupling. The plasma frequency is Drude's, unscreened. All electrons are taken to have one mean free path λ, which isn't calculated. Correlations that make electrons heavier are left out."], "structure": {"cell": {"a": 7.995, "c": 17.034}, "sites": [["Mg", "6c", 0, 0, 0.3324], ["Mg", "18f", 0.0019, 0.3376, 0.7836], ["Ag", "18f", 0.0007, 0.3409, 0.9489], ["Sn", "3a", 0, 0, 0]], "relaxed_in": "r²SCAN", "starting_structure": "a calculated one from the Alexandria database"}, "values": {"plasma_frequency_eV": 4.72, "rms_fermi_velocity_1e5_m_per_s": 6.93, "resistivity_times_mean_free_path_1e-16_ohm_m2": 17.1, "lowest_plasma_frequency_eV": 4.24, "highest_plasma_frequency_eV": 4.94, "resistivity_times_mean_free_path_along_best_axis_1e-16_ohm_m2": 16.3, "resistivity_times_mean_free_path_along_worst_axis_1e-16_ohm_m2": 18.9}, "ground_state": {"method": "r²SCAN", "program": "dft", "energy_above_hull_meV_per_atom": 115, "magnetic_order": "none"}, "notes_on_the_results": {"notes": ["The plasma frequency is 4.94 eV in the ab plane and 4.24 along c, with a root mean square of 4.72. On their own k-mesh, these sums have 0.37 states per eV and atom at the Fermi level.", "The resistivity times λ is 16.3 × 10⁻¹⁶ Ω m² in the ab plane and 18.9 along c, with a harmonic mean of 17.1."]}, "run_times": {"this_property": ["r²SCAN single point with band energies, 11 runs (15 atoms, 162 k-points): from 7 s (bands at 56 k-points) to 2.9 min (bands at 906 k-points) on 16 vCPUs, summing to 8.0 min.", "BoltzTraP2, band interpolation and Boltzmann transport, 5 runs (15 atoms): from 6 s (5 bands, 56 irreducible k-points) to 45 s (6 bands, 2,613 irreducible k-points) on 4 vCPUs (AMD EPYC), summing to 73 s.", "Together these used 2.2 vCPU-hours."]}}